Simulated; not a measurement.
{"formula": "AlSbO4", "space_group": "I4_1md", "property": "surface energy and band edges", "of": {"face": "(1 1 0)", "termination": "2 O, with AlSb at 0.88 Å beneath it as cut"}, "method": {"name": "r²SCAN on a slab, with HSE06 for the band edges that are marked so", "program": "dft", "known_error": "In our tests on ten faces, ionisation energies were on average 0.4 eV off in HSE06 and 0.8 in r²SCAN, and up to 1.1 and 1.7 too low (MgO), and seven faces' affinities 0.3 and 0.4 eV off on average, and up to 0.9 and 1.2; the surface energy is untested."}, "notes": ["The cut breaks 7.4 Al–O (1.94 Å) and 7.4 Sb–O (1.99 Å) bonds per nm², for the two new faces together.", "The slab is bare and stoichiometric. A learned potential (PET-OMat) chose its cut and starting positions, from which r²SCAN relaxed it, with its middle held. A reconstruction may have been missed.", "The values leave out spin–orbit coupling.", "The remaining notes are on the crystal's structure and ground state.", "The gap in r²SCAN is typically 20 to 30% too narrow, by our tests."], "structure": {"cell": {"a": 6.418, "c": 5.952}, "sites": [["Al", "4a", 0, 0, 0], ["Sb", "4a", 0, 0, 0.4858], ["O", "8b", 0, 0.1903, 0.75], ["O", "8b", 0, 0.1986, 0.2375]], "relaxed_in": "r²SCAN", "starting_structure": "a calculated one from the Open Quantum Materials Database", "slab": {"atoms": 60, "thickness_A": 22.7, "surface_cell": {"a": 5.43, "b": 5.43, "gamma": 113.5}}}, "values": {"surface_energy_J_per_m2": 1.49, "ionisation_energy_eV": 8.42, "electron_affinity_eV": 6.06, "ionisation_energy_hse06_eV": 9.3, "electron_affinity_hse06_eV": 5.84, "gap_at_face_eV": 2.35, "tensile_surface_stress_averaged_over_directions_N_per_m": 2.0, "outer_atoms_move_out_from_slab_middle_A": {"O": 0.11}}, "ground_state": {"method": "r²SCAN", "program": "dft", "energy_above_hull_meV_per_atom": 0, "magnetic_order": "none"}, "run_times": {"this_property": ["The learned potential PET-OMat, first guess at the structure, which DFT may not use (12 atoms): 11 s on 4 vCPUs (AMD EPYC).", "The learned potential PET-OMat, screening and relaxations of candidate slabs, 4 runs (at most 128 atoms): from 73 s (1 face) to 5.7 min (13 faces) on 16 vCPUs (AMD EPYC), summing to 11 min.", "r²SCAN relaxation in a fixed cell, 4 runs (9 k-points, cell with vacuum): from 13 s (36 atoms, 5 steps) to 24 s (72 atoms, 6 steps) on 16 vCPUs (AMD EPYC), summing to 73 s.", "r²SCAN single point, 9 runs: from 22 s (48 atoms, 16 k-points, cell with vacuum) to 5.7 min (108 atoms, 60 k-points, cell with vacuum) on 16 vCPUs (AMD EPYC), summing to 13 min.", "r²SCAN single point, 7 runs: from 8 s (12 atoms, 128 k-points) to 40 s (36 atoms, 16 k-points, cell with vacuum) on 4 vCPUs (AMD EPYC), summing to 2.4 min.", "r²SCAN single point with band energies, 2 runs (16 k-points, cell with vacuum): 54 s (72 atoms, bands at 22 k-points) and 60 s (60 atoms, bands at 38 k-points) on 16 vCPUs (AMD EPYC).", "r²SCAN single point with band energies, 2 runs (12 atoms, bands at 1 k-point): 7 s (4×4×4 k-mesh) and 8 s (5×5×5 k-mesh) on 4 vCPUs (AMD EPYC).", "HSE06 single point (12 atoms, 5×5×5 k-mesh): 14 s on 16 vCPUs (AMD EPYC).", "HSE06 single point, 2 runs (cell with vacuum): 41 s (48 atoms, 6 k-points) and 43 s (36 atoms, 9 k-points) on 16 vCPUs (AMD EPYC).", "Together these used 7.7 vCPU-hours.", "These runs were for 4 cuts of its faces together."]}}